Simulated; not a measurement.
{"formula": "Ba5Zn4Al", "space_group": "P4/mmm", "property": "Bader charges", "method": {"name": "r²SCAN, with Bader's analysis of the density", "program": "our DFT code", "known_error": "In our tests on over 100 crystals, our DFT code's and VASP's mean charges of an element differed by 0.01 e in the median, and by about 0.3 e at most, in perchlorates, where our DFT code's match a calculation with all the electrons."}, "notes": ["A Bader charge is not an oxidation state: in a salt it's usually smaller, and in an alloy it also counts how the atoms share the space.", "Our own script averages the atoms' charges, and gives any maximum of the density on a bond between two like atoms of a non-metal or metalloid to those atoms.", "Electrons between the atoms, as in an electride, count as an atom's unless the density has a maximum there."], "structure": {"cell": {"a": 4.087, "c": 20.512}, "sites": [["Ba", "1a", 0, 0, 0], ["Ba", "2g", 0, 0, 0.1988], ["Ba", "2g", 0, 0, 0.3977], ["Zn", "2h", 0.5, 0.5, 0.0975], ["Zn", "2h", 0.5, 0.5, 0.2979], ["Al", "1d", 0.5, 0.5, 0.5]], "relaxed_in": "r²SCAN", "starting_structure": "a calculated one from the Alexandria database"}, "values": {"mean_charges_e": {"Ba": 1.05, "Zn": -1.02, "Al": -1.14}, "mean_basin_volumes_Å3": {"Ba": 31.2, "Zn": 36.5, "Al": 40.8}}, "ground_state": {"method": "r²SCAN", "program": "our DFT code", "energy_above_hull_meV_per_atom": 65, "magnetic_order": "none"}, "run_times": {"this_property": ["Our DFT code, r²SCAN single point with Bader charges (10 atoms, 288 k-points): 41 s on 4 vCPUs (AMD EPYC)."]}}